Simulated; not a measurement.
{"formula": "AgIn5S8", "space_group": "F-43m", "property": "second-order optical susceptibility", "method": {"name": "r²SCAN perturbation theory to third order, for the electrons at low frequency with the ions held", "program": "The DFT code, with our own scripts for the figures over directions", "known_error": "The error of these figures isn't known, since our tests against measurement counted no such run."}, "notes": ["The response has local fields but no excitons, and keeps r²SCAN's own gap, which is about 0.5 eV on its k-mesh, though a mesh can miss the band edges.", "A direction in square brackets is a lattice vector's.", "The remaining notes are on the crystal's structure and ground state.", "r²SCAN puts Cu's and Ag's filled d levels too high, so such a compound's gap is typically 0.6 to 1.1 eV too narrow, and can close."], "caution": "Some of these results are doubtful; see the notes after them.", "values": {"powder_d_pm_per_V": null, "largest_d_with_pump_and_harmonic_polarised_alike_pm_per_V": null}, "structure": {"cell": {"a": 10.882}, "sites": [["Ag", "4a", 0, 0, 0], ["In", "4c", 0.25, 0.25, 0.25], ["In", "16e", 0.6309, 0.6309, 0.6309], ["S", "16e", 0.3839, 0.3839, 0.3839], ["S", "16e", 0.8676, 0.8676, 0.8676]], "relaxed_in": "r²SCAN", "starting_structure": "a calculated one from the Materials Project"}, "ground_state": {"method": "r²SCAN", "program": "dft", "energy_above_hull_meV_per_atom": 0, "magnetic_order": "none"}, "notes_on_the_results": {"notes": ["This run failed a check, so its figures are only in these notes, as calculated, and aren't given as values. In r²SCAN the least direct gap is only 0.51 eV, under our limit of 0.7 eV, below which a response of third order depends strongly on the gap, and may not be converged.", "d = χ⁽²⁾/2 in pm/V, with x, y and z along a, b and c: d₁₄ = +26.6, and symmetry gives the rest.", "Kurtz and Perry's root mean square over orientations, as for a powder, is 22.5 pm/V. With the pump and its harmonic polarised alike, d reaches 30.7 pm/V, along [111].", "The electrons' refractive index at low frequency is 2.657. Miller's ratio, the powder's d over the cube of the mean susceptibility of 6.06, is 0.101 pm/V. The run bounds its own numerical error at 0.01 pm/V in an entry of d.", "The remaining notes are on the crystal's structure and ground state.", "Learned potentials relaxed some other structures of this formula and put them higher, and DFT didn't calculate them, so one may still be lower."]}, "run_times": {"this_property": ["r²SCAN DFPT Raman tensors and χ⁽²⁾ with their ground state (14 atoms, 3×3×3 k-mesh, 6×6×6 k-mesh for the density and further k-points of its own for the field's response): 8.8 min on 16 vCPUs (AMD EPYC)."]}}